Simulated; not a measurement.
{"formula": "CaV2O5", "space_group": "Pmmn", "property": "electronic permittivity and Born charges", "method": {"name": "HSE06 perturbation theory, with the ions held, on the structure from r²SCAN+U (U = 1 eV on V), in its magnetic order", "program": "dft", "known_error": "In our tests of HSE06 on 15 magnetic insulators, beside four in which it gave no value or didn't finish, the electronic permittivity was typically 6% from the measured one, and no crystal's mean error was much over 10%, except in two compounds of Eu, whose values were 20 and 51% too high."}, "notes": ["The indices and the reflectance, at normal incidence, hold well below the gap and above the vibrations, and the polarisability is by Clausius and Mossotti's relation. A single permittivity is a mean over directions, and the single index and the reflectance follow from the mean electronic permittivity. The principal indices are listed lowest first, and the birefringence is their spread.", "Tensors have x along a and y in the plane of a and b, and a Born tensor is that of the atom at its site's listed position, with a row for each direction of the field. An element's sites are numbered in the structure's order.", "The structure's stability wasn't tested in HSE06.", "The remaining notes are on the crystal's structure and ground state.", "r²SCAN+U can choose the wrong magnetic order, or give one to a crystal that really has none.", "A U can give moments to a compound with one d electron that really has none, as it does the metal SrVO₃, and VO₂, whose ions really pair."], "structure": {"origin_choice": 2, "cell": {"a": 3.57, "b": 11.334, "c": 4.94}, "sites": [["Ca", "2a", 0.25, 0.25, 0.1527], ["V", "4e", 0.25, 0.5966, 0.3876], ["O", "2b", 0.25, 0.75, 0.546], ["O", "4e", 0.25, 0.0745, 0.4645], ["O", "4e", 0.25, 0.624, 0.0597]], "relaxed_in": "r²SCAN+U (U = 1 eV on V)", "starting_structure": "a calculated one from the Materials Project"}, "values": {"electronic_permittivity": 3.82, "refractive_index": 1.95, "principal_refractive_indices": [1.915, 1.945, 2.002], "birefringence": 0.087, "reflectance_below_the_gap": 0.104, "electronic_polarisability_Å3_per_formula_unit": 11.6, "electronic_permittivity_tensor": [[3.78, 0, 0], [0, 4.01, 0], [0, 0, 3.67]], "born_charges_e": [{"site": "Ca", "mean": 2.62, "tensor": [[2.53, 0, 0], [0, 2.39, 0], [0, 0, 2.94]]}, {"site": "V", "mean": 3.67, "tensor": [[3.7, 0, 0], [0, 4.04, -0.26], [0, 0.04, 3.28]]}, {"site": "O1", "mean": -2.34, "tensor": [[-1.43, 0, 0], [0, -3.8, 0], [0, 0, -1.78]]}, {"site": "O2", "mean": -2.16, "tensor": [[-3.2, 0, 0], [0, -2.23, -0.27], [0, -0.11, -1.05]]}, {"site": "O3", "mean": -1.66, "tensor": [[-1.05, 0, 0], [0, -1.11, 0.64], [0, 0.42, -2.81]]}]}, "ground_state": {"method": "r²SCAN+U", "program": "dft", "energy_above_hull_meV_per_atom": 0, "magnetic_order": "antiferromagnetic"}, "run_times": {"this_property": ["HSE06 single point (16 atoms, 24 k-points, spin-polarised): 61 s on 16 vCPUs (AMD EPYC).", "HSE06 DFPT permittivity and Born charges with their ground state (16 atoms, 24 k-points, spin-polarised): 17 min on 16 vCPUs (AMD EPYC).", "Together these used 4.9 vCPU-hours."]}}